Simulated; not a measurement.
{"formula": "NdCu4Al8", "space_group": "I4/mmm", "property": "surface energy and work function", "of": {"face": "(1 0 0)", "terminations": ["half a plane of Al, with Al at 0.62 Å and 4 Cu at 0.87 Å beneath it as cut", "half a plane of Al, with NdAl4 at 1.32 Å beneath it as cut"]}, "method": {"name": "r²SCAN on a slab", "program": "our DFT code", "known_error": "In our r²SCAN tests, work functions were 0.2 eV too low on average and up to 0.7 (37 faces of 16 crystals), and five elements' mean surface energies within 21% of measurement; compounds' are untested."}, "notes": ["The surface stress is rough: in our test on one face of a metal, it went from 0.8 to 1.9 N/m with the mesh and the thickness.", "The cut leaves half of one plane on each side, and a face that ends in a whole plane can have very different values.", "The cut breaks 22.2 Cu–Al (2.56 to 2.69 Å), 18.9 Al–Al (2.65 to 3.17 Å), 8.9 Nd–Cu (3.36 Å) and 7.8 Nd–Al (3.07 to 3.22 Å) bonds per nm², for the two new faces together.", "The slab's two sides differ, so its energy and stress are their means, and any pair of numbers is in the order of the terminations.", "The slab is bare and stoichiometric. A learned potential (PET-OMat) chose its cut and starting positions, from which r²SCAN relaxed it, with its middle held. A reconstruction may have been missed, and no other thickness was tried.", "The remaining notes are on the crystal's structure and ground state.", "Nd is calculated as trivalent, with its 4f electrons held in the core, so their moment and levels are left out. Its PAW file is pslibrary's, regenerated with an added f projector that was set by agreement with VASP."], "structure": {"cell": {"a": 8.794, "c": 5.126}, "sites": [["Nd", "2a", 0, 0, 0], ["Cu", "8f", 0.25, 0.25, 0.25], ["Al", "8i", 0.3493, 0, 0], ["Al", "8j", 0.2785, 0.5, 0]], "relaxed_in": "r²SCAN", "starting_structure": "a calculated one from the Materials Project", "slab": {"atoms": 78, "thickness_A": 13.2, "surface_cell": {"a": 8.79, "b": 10.25, "gamma": 90.0}}}, "values": {"mean_surface_energy_J_per_m2": 1.18, "work_function_eV": [4.51, 3.99], "mean_tensile_surface_stress_averaged_over_directions_N_per_m": 2.2, "outer_atoms_move_out_from_slab_middle_A": [{"Al": -0.2}, {"Al": 0.06}]}, "ground_state": {"method": "r²SCAN", "program": "our DFT code", "energy_above_hull_meV_per_atom": 0, "magnetic_order_without_4f_moments": "none"}, "notes_on_the_results": {"notes": ["Another cut of this face gives 1.09 J/m², as the mean of its two sides."]}, "run_times": {"this_property": ["The learned potential PET-OMat, first guess at the structure, which DFT may not use (13 atoms): 13 s on 4 vCPUs (AMD EPYC).", "The learned potential PET-OMat, screening and relaxations of candidate slabs, 3 runs (at most 112 atoms): from 52 s (1 face) to 4.0 min (12 faces) on 16 vCPUs, summing to 6.0 min.", "Our DFT code, r²SCAN relaxation in a fixed cell (39 atoms, 40 k-points, cell with vacuum, 5 steps): 7.6 min on 4 vCPUs (AMD EPYC 7R43).", "Our DFT code, r²SCAN relaxation in a fixed cell (78 atoms, 20 k-points, cell with vacuum, 7 steps): 10 s on one H100 GPU.", "Our DFT code, r²SCAN relaxation in a fixed cell, 4 runs (cell with vacuum): from 31 s (39 atoms, 36 k-points, 4 steps) to 2.4 min (78 atoms, 18 k-points, 6 steps) on 16 vCPUs, summing to 4.3 min.", "Our DFT code, r²SCAN single point, 4 runs: from 42 s (13 atoms, 11×11×11 k-mesh) to 5.5 min (39 atoms, 77 k-points, cell with vacuum) on 4 vCPUs (Intel Xeon), summing to 12 min.", "Our DFT code, r²SCAN single point, 7 runs: from 22 s (26 atoms, 121 k-points, cell with vacuum) to 5.8 min (78 atoms, 42 k-points, cell with vacuum) on 16 vCPUs, summing to 14 min.", "Our DFT code, r²SCAN single point (26 atoms, 630 k-points): 6 s on one H100 GPU.", "Together these used 7.8 vCPU-hours and 16 s of an H100.", "These runs were for 6 cuts of its faces together."]}}